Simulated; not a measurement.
{"formula": "RhTeCl", "space_group": "C2/m", "property": "electric field gradients and quadrupole couplings", "method": {"name": "r²SCAN+rVV10", "program": "dft", "known_error": "In our tests on 74 crystals, 83 quadrupole couplings of various elements lay typically 10% from the measured ones, and within 25% four times in five, though small ones can be far off."}, "notes": ["The gradients are for atoms at rest. Vzz is the tensor's principal value of largest size. A coupling is the size of eQVzz/h, for the isotope's tabulated quadrupole moment Q (Stone, IAEA, INDC(NDS)-0833, 2021).", "Spin–orbit coupling is left out, which can move the gradients at and beside Te. In our tests it moved some heavy elements' by next to nothing, and Bi's in Bi₂Se₃ by over half."], "caution": "The crystal's structure or ground state is in some doubt; see the notes after the results.", "structure": {"cell": {"a": 13.031, "b": 3.665, "c": 6.661, "beta": 118.63}, "sites": [["Rh", "4i", 0.2485, 0, 0.2532], ["Te", "4i", 0.3664, 0, 0.0348], ["Cl", "4i", 0.1316, 0, 0.464]], "relaxed_in": "r²SCAN+rVV10", "starting_structure": "a calculated one from the Materials Project"}, "values": {"sites": {"Rh": {"Vzz_1e21_V_per_m2": -1.82, "asymmetry": 0.15}, "Te": {"Vzz_1e21_V_per_m2": -16.8, "asymmetry": 0.65}, "Cl": {"Vzz_1e21_V_per_m2": 4.11, "asymmetry": 0.61, "Vzz_axis": "at 42° to its shortest bond (to Rh)", "isotope": "35Cl", "quadrupole_coupling_size_MHz": 8.12, "highest_NQR_line_MHz": 4.3}}}, "ground_state": {"method": "r²SCAN+rVV10", "program": "dft", "energy_above_hull_meV_per_atom": 0, "magnetic_order": "none"}, "notes_on_the_results": {"notes": ["By Löwdin's projections, Cl's p orbital along the axis of Vzz holds 1.77 electrons, and the two across it 1.83 each on average. These counts move charge from anions to cations, so they compare only between sites with like neighbours, and to about 0.03 electron. In our tests an imbalance of under 0.2 electron followed the gradient poorly.", "The remaining notes are on the crystal's structure and ground state.", "In our tests on compounds of Rh, Ir, Pd, Pt or Au with oxygen or a halogen, so narrow a gap in r²SCAN+rVV10 was typically 45 to 65% narrower than HSE06's, which may itself be too wide."]}, "run_times": {"this_property": ["r²SCAN+rVV10 single point with electric field gradients (6 atoms, 288 k-points): 22 s on 4 vCPUs (AMD EPYC).", "r²SCAN+rVV10 single point (6 atoms, 288 k-points): 44 s on 4 vCPUs (AMD EPYC).", "Together these used 4.4 vCPU-minutes."]}}